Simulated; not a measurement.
{"formula": "NbVMn2", "space_group": "P4/mmm", "property": "electric field gradients and quadrupole couplings", "method": {"name": "r²SCAN", "program": "dft", "known_error": "In our tests on 74 crystals, none a known magnet or with a U, 83 quadrupole couplings lay typically 10% from the measured ones, but small ones can be far off, and in four salts with nearly degenerate d orbitals Fe's Mössbauer splittings were mostly 1.6 to 3 times too large."}, "notes": ["The gradients are for atoms at rest. Vzz is the tensor's principal value of largest size. A coupling is the size of eQVzz/h, for the isotope's tabulated quadrupole moment Q (Stone, IAEA, INDC(NDS)-0833, 2021).", "The gradients are those of the magnetic state, whose order, uneven filling of the orbitals or slight distortion can give a site a gradient or an asymmetry that the structure's symmetry forbids. Where it makes a site's atoms differ, the largest is given. An NQR line leaves out the hyperfine field of that order, which would split it.", "The remaining notes are on the crystal's structure and ground state.", "r²SCAN can give a metal moments that are too large, or that the real one lacks, and can choose the wrong order."], "caution": "Some of these results are doubtful; see the notes after them.", "values": {"sites": {"Nb": {"Vzz_1e21_V_per_m2": -0.43, "asymmetry": 0.0, "Vzz_axis": "along c", "isotope": "93Nb", "quadrupole_coupling_size_MHz": 3.31, "highest_NQR_line_MHz": 0.552}, "V": {"Vzz_1e21_V_per_m2": -0.94, "asymmetry": 0.0, "isotope": "51V", "quadrupole_coupling_size_MHz": 1.18, "highest_NQR_line_MHz": 0.252}, "Mn": {"Vzz_1e21_V_per_m2": 0.17, "asymmetry": 0.0, "isotope": "55Mn", "quadrupole_coupling_size_MHz": 1.36, "highest_NQR_line_MHz": 0.407}}}, "structure": {"cell": {"a": 3.052, "c": 6.206}, "sites": [["Nb", "1a", 0, 0, 0], ["V", "1b", 0, 0, 0.5], ["Mn", "2h", 0.5, 0.5, 0.2629]], "relaxed_in": "r²SCAN", "starting_structure": "a calculated one from the Alexandria database"}, "ground_state": {"method": "r²SCAN", "program": "dft", "energy_above_hull_meV_per_atom": 85, "magnetic_order": "ferrimagnetic"}, "notes_on_the_results": {"notes": ["By Löwdin's projections, Nb's d orbitals hold 4.46 electrons, and dxy + dx²−y² − (dxz + dyz)/2 − dz² is +0.01, with z along the axis of Vzz. These counts move charge from anions to cations, so they compare only between sites with like neighbours, and to about 0.03 electron. A positive imbalance makes Vzz more positive, but uneven p orbitals, which aren't counted, often outweigh it.", "At V and Mn, a coarser mesh of k-points may change the gradient by up to a quarter, or by 0.04 × 10²¹ V/m² where it is small."]}, "run_times": {"this_property": ["r²SCAN single point with electric field gradients, 2 runs (4 atoms, spin-polarised): 42 s (6,498 k-points) and 71 s (17,496 k-points) on 16 vCPUs (AMD EPYC).", "r²SCAN single point (4 atoms, 3,584 k-points, spin-polarised): 75 s on 4 vCPUs (AMD EPYC).", "Together these used 35 vCPU-minutes."]}}